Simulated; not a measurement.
{"formula": "BaGe2", "space_group": "I4_1/amd", "property": "a calculation that gave no result", "of": "an insulator's band gap by Slater's half-occupation idea, a semilocal stand-in for GW", "method": {"name": "the DFT-1/2 method, starting from the crystal as relaxed in HSE06", "program": "our DFT code", "in_general": "Ferreira, Marques and Teles's method (2008) adds to PBEsol the change in an atom's potential on losing half an electron, cut off to give the widest gap. It is self-consistent, without spin–orbit coupling. Against Tran and Blaha's measured gaps (2017), ours average 0.3 eV too wide for 32 semiconductors (at worst 1.0), and too narrow for five wide-gap oxides (0.5), seven wide-gap halides (1.0), and copper(I) oxide and halides (0.9). Quantum ESPRESSO 7.5's atomic code gives that change in the potential, and VASP the levels. Our own scripts trim the change, add it to the PAW data, choose the shells and radii, and find the band edges."}, "notes": ["Its times may leave out other runs that it had begun."], "structure": {"origin_choice": 2, "cell": {"a": 4.811, "c": 14.639}, "sites": [["Ba", "4a", 0, 0.75, 0.125], ["Ge", "8e", 0, 0.25, 0.2915]], "relaxed_in": "HSE06", "starting_structure": "a measured one from the Crystallography Open Database"}, "notes_on_the_results": {"notes": ["PBEsol-1/2 corrects the shells at the top of the valence bands, and the crystal is plainly a metal, which has no such top."]}, "run_times": {"this_calculation": ["Our DFT code, r²SCAN single point with band energies (6 atoms, 256 k-points, bands at 128 k-points): 11 s on 4 vCPUs (AMD EPYC)."]}}